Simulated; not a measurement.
{"formula": "Sb2S3", "space_group": "P2_1/m", "property": "infrared spectrum", "method": {"name": "r²SCAN+rVV10, from the harmonic vibrations at Γ and the Born charges, with the response to a field in r²SCAN", "program": "dft", "known_error": "In our tests of r²SCAN on 200 measured infrared and Raman lines of 41 crystals, half of the frequencies were within 1.6% and nine in ten within 7%, soft ones worst, but no intensity was compared with a measurement."}, "notes": ["By symmetry, the optical modes are 10Ag + 5Bg, seen in Raman spectra alone; and 4Au + 8Bu, seen in infrared spectra alone.", "Only a few kinds of bond are examined in naming a mode's motion, so it may also stretch others.", "The lines are at their harmonic, transverse frequencies, and a negative one is imaginary. Stability away from Γ wasn't calculated. Intensities are areas, averaged over directions and for a mole of the formula as it's written. A relative one has the largest as 100, and is null where symmetry forbids the line. Brackets give the direction of the field that is absorbed. Only the main shares of the kinetic energy are given.", "The values leave out spin–orbit coupling.", "The remaining notes are on the crystal's structure and ground state.", "Without spin–orbit coupling, a narrow gap in r²SCAN+rVV10 of a compound of Sb, Te, Hg or Tl can be too wide as well as too narrow."], "caution": "Some of these results are doubtful; see the notes after them.", "structure": {"cell": {"a": 7.884, "b": 3.828, "c": 8.368, "beta": 93.94}, "sites": [["Sb", "2e", 0.0416, 0.25, 0.199], ["Sb", "2e", 0.597, 0.25, 0.3232], ["S", "2e", 0.1519, 0.25, 0.6528], ["S", "2e", 0.6405, 0.25, 0.6173], ["S", "2e", 0.8145, 0.25, 0.975]], "relaxed_in": "r²SCAN+rVV10", "starting_structure": "a calculated one from the Alexandria database"}, "values": {"infrared_active_lines": 12, "strongest_line_cm-1": null, "as_calculated_for_the_unstable_structure": {"strongest_line_cm-1": null, "its_intensity_km_per_mol": null, "total_intensity_km_per_mol": 5910, "highest_polar_longitudinal_frequency_cm-1": 341, "lines": [{"frequency_cm-1": -100, "symmetry": "Au (∥ b)", "relative_intensity": 100, "raman_active": false, "kinetic_energy": "S 73%, Sb 27%", "motion": "stretches Sb–S"}, {"frequency_cm-1": -42, "symmetry": "Bg", "relative_intensity": null, "raman_active": true, "kinetic_energy": "Sb 99%"}, {"frequency_cm-1": 34, "symmetry": "Au (∥ b)", "relative_intensity": 0, "raman_active": false, "kinetic_energy": "Sb 95%"}, {"frequency_cm-1": 35, "symmetry": "Ag", "relative_intensity": null, "raman_active": true, "kinetic_energy": "Sb 83%, S 17%"}, {"frequency_cm-1": 50, "symmetry": "Bg", "relative_intensity": null, "raman_active": true, "kinetic_energy": "Sb 100%"}, {"frequency_cm-1": 66, "symmetry": "Bu (⊥ b)", "relative_intensity": 20, "raman_active": false, "kinetic_energy": "Sb 72%, S 28%"}, {"frequency_cm-1": 76, "symmetry": "Bu (⊥ b)", "relative_intensity": 28, "raman_active": false, "kinetic_energy": "S 51%, Sb 49%"}, {"frequency_cm-1": 97, "symmetry": "Ag", "relative_intensity": null, "raman_active": true, "kinetic_energy": "Sb 84%, S 16%"}, {"frequency_cm-1": 109, "symmetry": "Bu (⊥ b)", "relative_intensity": 12, "raman_active": false, "kinetic_energy": "Sb 53%, S 47%"}, {"frequency_cm-1": 132, "symmetry": "Ag", "relative_intensity": null, "raman_active": true, "kinetic_energy": "Sb 67%, S 33%"}, {"frequency_cm-1": 146, "symmetry": "Ag", "relative_intensity": null, "raman_active": true, "kinetic_energy": "Sb 77%, S 23%"}, {"frequency_cm-1": 165, "symmetry": "Ag", "relative_intensity": null, "raman_active": true, "kinetic_energy": "S 57%, Sb 43%"}, {"frequency_cm-1": 166, "symmetry": "Bg", "relative_intensity": null, "raman_active": true, "kinetic_energy": "S 99%", "motion": "stretches Sb–S"}, {"frequency_cm-1": 172, "symmetry": "Au (∥ b)", "relative_intensity": 0, "raman_active": false, "kinetic_energy": "S 96%", "motion": "stretches Sb–S"}, {"frequency_cm-1": 177, "symmetry": "Bu (⊥ b)", "relative_intensity": 7, "raman_active": false, "kinetic_energy": "S 87%"}, {"frequency_cm-1": 207, "symmetry": "Bg", "relative_intensity": null, "raman_active": true, "kinetic_energy": "S 100%"}, {"frequency_cm-1": 216, "symmetry": "Ag", "relative_intensity": null, "raman_active": true, "kinetic_energy": "S 89%", "motion": "stretches Sb–S"}, {"frequency_cm-1": 220, "symmetry": "Au (∥ b)", "relative_intensity": 0, "raman_active": false, "kinetic_energy": "S 99%", "motion": "stretches Sb–S"}, {"frequency_cm-1": 226, "symmetry": "Bg", "relative_intensity": null, "raman_active": true, "kinetic_energy": "S 100%", "motion": "stretches Sb–S"}, {"frequency_cm-1": 232, "symmetry": "Ag", "relative_intensity": null, "raman_active": true, "kinetic_energy": "S 90%", "motion": "stretches Sb–S"}, {"frequency_cm-1": 237, "symmetry": "Bu (⊥ b)", "relative_intensity": 4, "raman_active": false, "kinetic_energy": "S 87%", "motion": "stretches Sb–S"}, {"frequency_cm-1": 258, "symmetry": "Ag", "relative_intensity": null, "raman_active": true, "kinetic_energy": "S 92%", "motion": "stretches Sb–S"}, {"frequency_cm-1": 260, "symmetry": "Bu (⊥ b)", "relative_intensity": 0, "raman_active": false, "kinetic_energy": "S 79%, Sb 21%", "motion": "stretches Sb–S"}, {"frequency_cm-1": 302, "symmetry": "Bu (⊥ b)", "relative_intensity": 7, "raman_active": false, "kinetic_energy": "S 83%, Sb 17%", "motion": "stretches Sb–S"}, {"frequency_cm-1": 309, "symmetry": "Ag", "relative_intensity": null, "raman_active": true, "kinetic_energy": "S 92%", "motion": "stretches Sb–S"}, {"frequency_cm-1": 336, "symmetry": "Ag", "relative_intensity": null, "raman_active": true, "kinetic_energy": "S 91%", "motion": "stretches Sb–S"}, {"frequency_cm-1": 337, "symmetry": "Bu (⊥ b)", "relative_intensity": 0, "raman_active": false, "kinetic_energy": "S 82%, Sb 18%", "motion": "stretches Sb–S"}]}}, "ground_state": {"method": "r²SCAN+rVV10", "program": "dft", "energy_above_hull_meV_per_atom": 56, "magnetic_order": "none"}, "notes_on_the_results": {"notes": ["The mode at 100i cm⁻¹ would give the strongest line if its frequency were real. No line or strength counts as a value, since the structure is unstable.", "The Born charges, as means over directions and each element's atoms, are 5.19 for Sb and −3.46 for S. A line's dipole needn't follow from the mean Born charges, since their principal values run from 1.32 to 7.50 for Sb and from −7.03 to −0.80 for S.", "An imaginary frequency means that in r²SCAN+rVV10 the crystal would distort along that vibration. Moving the atoms along the vibration at 100i cm⁻¹ would lower the space group to P2_1.", "The remaining notes are on the crystal's structure and ground state.", "The crystal lies 56 meV per atom above another structure of this formula, one from the Materials Project in space group Pnma, whose strongest bonds, judged by their lengths, form chains."]}, "run_times": {"this_property": ["r²SCAN+rVV10 finite-difference Γ-point phonons with their ground state (10 atoms, 90 k-points): 72 s on 16 vCPUs (AMD EPYC).", "r²SCAN DFPT permittivity and Born charges with their ground state (10 atoms, 90 k-points, 432-point k-mesh for the density and further k-points of its own for the field's response): 63 s on 16 vCPUs (AMD EPYC).", "Together these used 36 vCPU-minutes."]}}